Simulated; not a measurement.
{"formula": "CaHgAl2Br8", "space_group": "R-3", "property": "orbital make-up of the electronic states", "method": {"name": "r²SCAN+rVV10, with Löwdin's projections of the states", "program": "our DFT code", "known_error": "In our tests on 61 crystals, our DFT code and VASP agreed within 0.05 eV on a centre and 1 point on a share nine times in ten, but another choice of orbitals often changes a share by 10 to 60% of itself, and typically moves a centre by 0.1 eV, or by 0.3 for an early metal's d and 0.7 for a metal's p."}, "notes": ["Our DFT code projects the states on free atoms' orbitals, made orthogonal by Löwdin's method, and our own script averages over energy, so counts and shares are approximate.", "A shell's centre is the mean energy of the middle 80% of its filled states, over all its element's atoms, and its marks are the means around their 10% and 90% points. Its count includes its share of the bonds, so a formally empty shell has one too.", "Energies are from the valence-band top, and states are counted down to −17 eV. A shell may have gaps between its marks, so its centre is a mean and needn't be a level. Weight in a distant band can pull a mark far out, and the centre too.", "The shares of the highest filled and the lowest empty state are means over any states that are degenerate with them. Those within 0.3 eV can differ, since a flatter band nearby can outweigh that state.", "The empty d shell of Ca is projected on for the shares, and not for the counts.", "The d shell of Ca is wide enough to take in part of the neighbours' states, so its weight in the filled states can be too high.", "These states are calculated without spin–orbit coupling, which would split Br 4p and Hg 5d.", "The remaining notes are on the crystal's structure and ground state.", "The gap of a halide in r²SCAN+rVV10 is typically 25 to 35% too narrow, by our tests."], "caution": "Some of these results are doubtful; see the notes after them.", "values": {"filled_shells": {"Hg 5d": {"electrons_per_atom": 10.0, "centre_eV": -3.88, "lower_mark_eV": -4.0, "upper_mark_eV": -3.7}, "Al 3p": {"electrons_per_atom": 1.5, "centre_eV": null, "lower_mark_eV": null, "upper_mark_eV": -3.1}, "Br 4p": {"electrons_per_atom": 5.5, "centre_eV": -3.0, "lower_mark_eV": -4.9, "upper_mark_eV": -1.6}}, "shares_within_0.3_eV_of_the_valence_band_top_percent": {"Br 4p": 19, "the rest": 81}, "shares_within_0.3_eV_of_the_conduction_band_bottom_percent": {"Ca 3d": 52, "Br 4p": 11, "Al 3p": 2, "the rest": 35}, "shares_of_the_highest_filled_state_percent": {"Br 4p": 19, "Ca 3d": 1, "the rest": 80}, "shares_of_the_lowest_empty_state_percent": {"Ca 3d": 58, "Br 4p": 10, "Al 3p": 1, "the rest": 31}}, "structure": {"cell": {"a": 6.752, "c": 28.849}, "sites": [["Ca", "3a", 0, 0, 0], ["Hg", "3b", 0, 0, 0.5], ["Al", "6c", 0, 0, 0.2456], ["Br", "6c", 0, 0, 0.1679], ["Br", "18f", 0.0166, 0.3312, 0.2752]], "relaxed_in": "r²SCAN+rVV10", "starting_structure": "a calculated one from the Alexandria database"}, "ground_state": {"method": "r²SCAN+rVV10", "program": "our DFT code", "energy_above_hull_meV_per_atom": 45, "magnetic_order": "none"}, "notes_on_the_results": {"notes": ["Part of Al 3p lies far down, among the s bands, which pull its lower mark down to −15.4 eV, and can pull its centre too, which comes out at −7.88 eV, so neither is given as a value.", "The rest of the states lies in shells that aren't named, such as most elements' outer s, or in no orbital, as between the atoms. At the valence-band top it is so large that the named shells are a poor description. Most metals' empty p shells aren't projected on, so their neighbours' counts and shares take in part of that weight.", "The remaining notes are on the crystal's structure and ground state.", "The crystal's relaxation moved far from the starting structure."]}, "run_times": {"this_property": ["Our DFT code, r²SCAN+rVV10 single point with density of states, 2 runs (12 atoms, 5×5×5 k-mesh, 10×10×10 k-mesh for the density of states): 52 to 59 s each on 16 vCPUs (Intel Xeon).", "Of these, the runs added for the analysis of the shells (methods run: r²SCAN+rVV10) used 16 vCPU-minutes.", "Of these, the runs added for the analysis of the band edges (methods run: r²SCAN+rVV10) used 14 vCPU-minutes.", "A calculation may also rest on runs that weren't added for it."]}}